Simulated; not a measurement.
{"material": "amorphous Fe₆₆Co₂₄B₁₀", "nominal_atomic_percent": {"B": 10.0, "Co": 24.0, "Fe": 66.0}, "how_its_cells_were_made": "The learned potential PET-OMat-S 1.0 cooled 4 melts of about 100 atoms (starting temperature 2600 to 2900 K) at 72 to 80 K/ps, with its pressure corrected to DFT's, to 45% of their starting temperature, and then to 300 K in a few ps. VASP, in r²SCAN at one k-point, with collinear spin from a ferromagnetic start, then relaxed each glass's atoms and volume at 0 K. So fast a quench leaves more disorder than a real glass has, and the composition may really crystallise or unmix.", "cell": "Number 4 of 4. One cell's values scatter about the glass's.", "atoms_in_the_cell": {"B": 10, "Co": 24, "Fe": 66}, "structure": {"method": "A learned potential's quench, relaxed in r²SCAN by VASP.", "cubic_cell_side_angstrom": 10.366, "positions_angstrom": {"B": [[5.04, 5.84, 7.27], [2.23, 1.61, 9.34], [6.55, 8.25, 4.26], [5.83, 0.14, 7.31], [8.75, 7.64, 7.65], [3.99, 4.69, 0.73], [8.98, 4.49, 10.36], [8.26, 4.36, 5.13], [8.71, 1.09, 7.93], [2.78, 9.96, 1.18]], "Co": [[3.01, 7.52, 6.16], [4.26, 0.54, 2.26], [6.3, 9.74, 2.94], [3.4, 8.73, 10.03], [8.69, 0.91, 5.9], [4.14, 9.56, 6.77], [3.53, 3.04, 9.92], [1.67, 8.35, 1.57], [4.43, 1.36, 8.14], [2.0, 9.59, 5.52], [4.34, 5.77, 5.3], [5.05, 7.09, 3.47], [0.42, 8.11, 3.62], [3.04, 5.23, 7.25], [10.06, 8.53, 8.8], [0.0, 10.16, 1.91], [10.17, 4.24, 8.57], [4.99, 5.08, 9.25], [2.3, 0.56, 7.55], [3.96, 7.22, 8.29], [0.45, 5.41, 0.35], [7.7, 8.38, 9.77], [1.41, 7.32, 9.86], [5.83, 2.73, 9.58]], "Fe": [[9.25, 6.34, 9.19], [4.93, 3.62, 7.23], [5.7, 5.34, 1.95], [3.36, 5.06, 3.19], [1.39, 1.71, 5.46], [3.09, 2.31, 3.48], [2.51, 2.95, 7.7], [8.99, 5.75, 6.71], [4.25, 0.73, 10.3], [8.78, 3.16, 6.87], [2.31, 1.54, 1.15], [1.2, 3.95, 3.87], [5.48, 9.0, 8.67], [8.12, 0.97, 3.47], [5.61, 7.69, 6.11], [2.46, 5.07, 9.53], [0.66, 1.87, 2.8], [1.96, 8.67, 7.93], [1.58, 5.96, 5.14], [2.18, 10.2, 3.27], [9.51, 2.77, 4.48], [4.4, 9.4, 4.45], [4.27, 1.49, 5.77], [5.22, 7.17, 0.04], [9.61, 5.61, 4.24], [1.02, 6.09, 2.53], [2.72, 7.6, 3.76], [4.11, 8.57, 1.99], [7.3, 6.05, 0.06], [8.11, 9.9, 1.28], [2.09, 3.93, 1.53], [0.63, 4.04, 6.31], [6.99, 2.63, 5.28], [6.92, 7.65, 1.9], [6.61, 10.2, 5.39], [4.73, 3.04, 1.74], [8.52, 2.53, 9.43], [9.7, 8.01, 0.9], [6.92, 0.57, 9.41], [8.92, 1.89, 1.37], [7.18, 6.12, 4.14], [8.65, 5.93, 2.0], [9.41, 0.18, 9.72], [10.36, 10.1, 7.09], [9.87, 3.94, 2.09], [3.09, 6.47, 1.17], [1.38, 10.14, 9.91], [1.01, 6.3, 7.76], [8.02, 7.86, 5.75], [6.77, 6.87, 8.07], [7.19, 3.79, 0.8], [5.81, 9.45, 0.65], [7.52, 3.71, 3.15], [7.78, 9.54, 7.57], [6.81, 1.88, 7.43], [0.21, 7.87, 6.01], [5.67, 1.54, 3.7], [0.61, 2.78, 10.32], [3.04, 3.73, 5.42], [5.22, 3.87, 4.21], [6.67, 5.0, 6.28], [7.42, 4.46, 8.61], [6.5, 1.44, 1.38], [0.32, 1.87, 8.07], [10.23, 10.3, 4.44], [8.53, 8.67, 3.45]]}}, "density": {"method": "The volume that VASP's r²SCAN gave after the learned potential's quench.", "known_error": "Against 31 measured amorphous metals it was 3% high on average, and its root-mean-square error in a change was 9%.", "g_per_cm3": 7.76}}